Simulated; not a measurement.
{"formula": "Ni2ZnGa2", "space_group": "P4/mbm", "property": "plasma frequency and Fermi velocity", "method": {"name": "r²SCAN", "program": "The DFT code and BoltzTraP2 26.3.1", "known_error": "In our tests on 28 metals, its plasma frequencies missed the measured ones by 13% in the median and were mostly too high, most of all in the magnets Fe and FeSn, at 1.7 and 2.6 times the measured."}, "notes": ["BoltzTraP2 interpolated the bands from 396 irreducible k-points. The sums over the Fermi surface are at 300 K, without spin–orbit coupling. The plasma frequency is Drude's, unscreened. All electrons are taken to have one mean free path λ, which isn't calculated. Correlations that make electrons heavier are left out."], "caution": "The crystal's structure or ground state is in some doubt; see the notes after the results.", "values": {"plasma_frequency_eV": 4.96, "rms_fermi_velocity_1e5_m_per_s": 7.55, "resistivity_times_mean_free_path_1e-16_ohm_m2": 15.8, "lowest_plasma_frequency_eV": 4.79, "highest_plasma_frequency_eV": 5.27, "resistivity_times_mean_free_path_along_best_axis_1e-16_ohm_m2": 13.1, "resistivity_times_mean_free_path_along_worst_axis_1e-16_ohm_m2": 17.6}, "structure": {"cell": {"a": 6.583, "c": 2.977}, "sites": [["Ni", "4g", 0.146, 0.646, 0], ["Zn", "2a", 0, 0, 0], ["Ga", "4h", 0.348, 0.848, 0.5]], "relaxed_in": "r²SCAN", "starting_structure": "a calculated one from the Alexandria database"}, "ground_state": {"method": "r²SCAN", "program": "dft", "energy_above_hull_meV_per_atom": 100, "magnetic_order": "none"}, "notes_on_the_results": {"notes": ["The plasma frequency is 4.79 eV in the ab plane and 5.27 along c, with a root mean square of 4.96. On their own k-mesh, these sums have 0.21 states per eV and atom at the Fermi level.", "The resistivity times λ is 17.6 × 10⁻¹⁶ Ω m² in the ab plane and 13.1 along c, with a harmonic mean of 15.8.", "The remaining notes are on the crystal's structure and ground state.", "Another structure of this formula, one from Alexandria in space group P-3m1, lies 71 meV per atom below the crystal."]}, "run_times": {"this_property": ["r²SCAN single point with band energies (10 atoms, 350 k-points, bands at 72 k-points): 22 s on 4 vCPUs (Intel Xeon).", "r²SCAN single point with band energies, 4 runs (10 atoms, 350 k-points): from 8 s (bands at 160 k-points) to 23 s (bands at 320 k-points) on 16 vCPUs (Intel Xeon), summing to 70 s.", "BoltzTraP2, band interpolation and Boltzmann transport, 3 runs (10 atoms, 6 bands): from 9 s (160 irreducible k-points) to 14 s (396 irreducible k-points) on 4 vCPUs (Intel Xeon), summing to 33 s.", "Together these used 22 vCPU-minutes."]}}